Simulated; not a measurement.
{"formula": "Mg3Co2O7", "space_group": "Cmc2_1", "property": "Bader charges", "method": {"name": "r²SCAN+U (U = 2.3 eV on Co), with Bader's analysis of the density", "program": "our DFT code", "known_error": "In our tests on over 100 crystals, our DFT code's and VASP's mean charges of an element differed by 0.01 e in the median, and by about 0.3 e at most, in perchlorates, where our DFT code's match a calculation with all the electrons."}, "notes": ["Sites are numbered by element in the order of the structure's list, and are given only where an element's atoms differ by 0.05 e or more.", "A Bader charge is not an oxidation state: in a salt it's usually smaller, and in an alloy it also counts how the atoms share the space.", "Our own script averages the atoms' charges, and gives any maximum of the density on a bond between two like atoms of a non-metal or metalloid to those atoms.", "The remaining notes are on the crystal's structure and ground state.", "In our tests on oxides, the gap in r²SCAN with a U missed measured ones by 0.5 eV on average, and was about as often too wide as too narrow.", "r²SCAN+U can choose the wrong magnetic order, or give one to a crystal that really has none."], "caution": "The crystal's structure or ground state is in some doubt; see the notes after the results.", "values": {"mean_charges_e": {"Mg": 1.76, "Co": 1.66, "O": -1.23}, "charges_of_unlike_sites_e": {"O1": -1.19, "O2": -1.19, "O3": -1.18, "O4": -1.33}, "mean_basin_volumes_Å3": {"Mg": 4.6, "Co": 6.7, "O": 11.8}}, "structure": {"cell": {"a": 17.242, "b": 4.915, "c": 5.189}, "sites": [["Mg", "4a", 0, 0.228, 0], ["Mg", "8b", 0.192, 0.2446, 0.1552], ["Co", "8b", 0.1022, 0.2508, 0.5742], ["O", "4a", 0, 0.3818, 0.6287], ["O", "8b", 0.076, 0.0601, 0.2602], ["O", "8b", 0.1331, 0.4447, 0.8756], ["O", "8b", 0.2031, 0.1366, 0.5321]], "relaxed_in": "r²SCAN+U (U = 2.3 eV on Co)", "starting_structure": "a calculated one from the Materials Project"}, "ground_state": {"method": "r²SCAN+U", "program": "our DFT code", "energy_above_hull_meV_per_atom": 137, "magnetic_order": "ferromagnetic", "kind_of_order_is_decided_in_this_method": false}, "notes_on_the_results": {"notes": ["The remaining notes are on the crystal's structure and ground state.", "The crystal's relaxation began in space group Cc with 24 atoms in the primitive cell, and ended within 0.03 Å of the higher symmetry of space group Cmc2_1.", "The magnetic order is undecided, since the lowest states are too close to rank with confidence."]}, "run_times": {"this_property": ["Our DFT code, r²SCAN+U single point with Bader charges (24 atoms, 192 k-points, spin-polarised): 90 s on 16 vCPUs (AMD EPYC)."]}}